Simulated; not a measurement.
{"formula": "TiNb2Sb", "space_group": "Ama2", "property": "Mössbauer parameters", "of": {"nucleus": "121Sb"}, "method": {"name": "r²SCAN", "program": "dft", "known_error": "In our tests its isomer shifts missed 16 measured ones by 0.5 mm/s on average, and its quadrupole couplings missed 83 measured ones of various elements, three of them Sb's, by 10% in the median."}, "notes": ["The parameters are for atoms at rest. Velocities are for the γ ray of 37.13 keV. The coupling is eQVzz, for the ground level's tabulated quadrupole moment Q of −543 mb (Stone, IAEA, INDC(NDS)-0833, 2021).", "The isomer shift is against InSb, from the density at the nucleus by a straight line that is fitted to the measured shifts of 16 sites. In our tests that line put InSb itself at +0.47 mm/s, and not at zero. How well it ranks similar crystals hasn't been tested.", "Spin–orbit coupling is left out, which can move the gradients at and beside Sb. In our tests it moved some heavy elements' by next to nothing, and Bi's in Bi₂Se₃ by over half."], "structure": {"cell": {"a": 5.265, "b": 7.407, "c": 7.442}, "sites": [["Ti", "4b", 0.25, 0.1286, 0], ["Nb", "4a", 0, 0, 0.3848], ["Nb", "4b", 0.25, 0.3766, 0.2525], ["Sb", "4b", 0.25, 0.2569, 0.6289]], "relaxed_in": "r²SCAN", "starting_structure": "a calculated one from the Open Quantum Materials Database"}, "values": {"sites": {"Sb": {"isomer_shift_mm_per_s": 3.21, "quadrupole_coupling_mm_per_s": -0.29, "Vzz_1e21_V_per_m2": 0.67, "asymmetry": 0.36, "Vzz_axis": "along a"}}}, "ground_state": {"method": "r²SCAN", "program": "dft", "energy_above_hull_meV_per_atom": 14, "magnetic_order": "none"}, "notes_on_the_results": {"notes": ["By Löwdin's projections, Sb's valence shell holds 1.38 s and 3.61 p electrons, of which the p orbital along the axis of Vzz holds 1.21 electrons, and the two across it 1.20 each on average. These counts move charge from anions to cations, so they compare only between sites with like neighbours, and to about 0.03 electron. In our tests an imbalance of under 0.2 electron followed the gradient poorly. In a few test crystals an s electron was worth about −19 mm/s of shift, and a p electron +1."]}, "run_times": {"this_property": ["r²SCAN single point with electric field gradients, 2 runs (8 atoms): 20 s (1,296 k-points) and 33 s (2,662 k-points) on 16 vCPUs (AMD EPYC).", "r²SCAN single point (8 atoms, 600 k-points): 50 s on 4 vCPUs (AMD EPYC).", "Together these used 17 vCPU-minutes."]}}